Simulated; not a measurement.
{"formula": "NiCu5Au6", "space_group": "Immm", "property": "orbital make-up of the electronic states", "method": {"name": "r²SCAN, with Löwdin's projections of the states", "program": "our DFT code", "known_error": "In our tests on 61 crystals, our DFT code and VASP agreed within 0.05 eV on a centre and 1 point on a share nine times in ten, but another choice of orbitals often changes a share by 10 to 60% of itself, and typically moves a centre by 0.1 eV, or by 0.3 for an early metal's d and 0.7 for a metal's p."}, "notes": ["Our DFT code projects the states on free atoms' orbitals, made orthogonal by Löwdin's method, and our own script averages over energy, so counts and shares are approximate.", "A shell's centre is the mean energy of the middle 80% of its filled states, over all its element's atoms, and its marks are the means around their 10% and 90% points. Its count includes its share of the bonds, so a formally empty shell has one too.", "Energies are from the Fermi level, and states are counted down to −12 eV. A shell may have gaps between its marks, so its centre is a mean and needn't be a level. Weight in a distant band can pull a mark far out, and the centre too.", "Densities of states are of both spins, and are converged to about 5%, except beside narrow peaks and in dips. Those at the Fermi level are averaged over about 0.1 eV, so beside a steep edge they take in its tail.", "These states are calculated without spin–orbit coupling, which would split Au 5d."], "caution": "Some of these results are doubtful; see the notes after them.", "structure": {"cell": {"a": 4.042, "b": 7.09, "c": 12.073}, "sites": [["Ni", "2a", 0, 0, 0], ["Cu", "2d", 0.5, 0, 0.5], ["Cu", "4i", 0, 0, 0.3344], ["Cu", "4j", 0.5, 0, 0.166], ["Au", "4h", 0, 0.2527, 0.5], ["Au", "8l", 0, 0.2487, 0.1662]], "relaxed_in": "r²SCAN", "starting_structure": "a calculated one from the Alexandria database"}, "values": {"filled_shells": {"Ni 3d": {"electrons_per_atom": 9.0, "centre_eV": -0.99, "lower_mark_eV": -3.2, "upper_mark_eV": -0.5}, "Cu 3d": {"electrons_per_atom": 9.8, "centre_eV": -2.51, "lower_mark_eV": -4.5, "upper_mark_eV": -1.7}, "Au 5d": {"electrons_per_atom": 9.7, "centre_eV": -4.85, "lower_mark_eV": -6.5, "upper_mark_eV": -2.3}}, "states_at_the_fermi_level_per_eV_per_atom": 0.33, "mean_states_per_eV_per_atom_in_ranges_from_the_fermi_level": {"−1.5 to 0 eV": 0.76, "−0.3 to 0 eV": 0.39, "0 to 0.3 eV": 0.31, "0 to 1.5 eV": 0.28}, "shares_at_the_fermi_level_percent": {"Ni 3d": 22, "Au 5d": 15, "Cu 3d": 12, "the rest": 51}, "states_at_the_fermi_level_per_eV_per_atom_of_its_element": {"Ni 3d": 0.9, "Cu 3d": 0.1, "Au 5d": 0.097}}, "ground_state": {"method": "r²SCAN", "program": "our DFT code", "energy_above_hull_meV_per_atom": 23, "magnetic_order": "none"}, "notes_on_the_results": {"notes": ["Within 1.5 eV of the Fermi level the density of states, per eV and atom and averaged over about 0.1 eV, is highest (1.63) at −0.80 eV. It stays above half of that from −1.03 to −0.58 eV. Within 1.5 eV of the Fermi level it is lowest (0.25) at the upper end of that range.", "The rest of the states lies in shells that aren't named, such as most elements' outer s, or in no orbital, as between the atoms. At the Fermi level it is so large that the named shells are a poor description. Most metals' empty p shells aren't projected on, so their neighbours' counts and shares take in part of that weight."]}, "run_times": {"this_property": ["Our DFT code, r²SCAN single point with density of states (12 atoms, 9×9×9 k-mesh, 17×17×17 k-mesh for the density of states): 64 s on 16 vCPUs (AMD EPYC)."]}}